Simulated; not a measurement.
{"formula": "Ca4Sb2N", "space_group": "I4/mmm", "property": "Mössbauer parameters", "of": {"nucleus": "121Sb"}, "method": {"name": "r²SCAN+rVV10", "program": "dft", "known_error": "In our tests its isomer shifts missed 16 measured ones by 0.5 mm/s on average, and its quadrupole couplings missed 83 measured ones of various elements, three of them Sb's, by 10% in the median."}, "notes": ["The parameters are for atoms at rest. Velocities are for the γ ray of 37.13 keV. The coupling is eQVzz, for the ground level's tabulated quadrupole moment Q of −543 mb (Stone, IAEA, INDC(NDS)-0833, 2021).", "The isomer shift is against InSb, from the density at the nucleus by a straight line that is fitted to the measured shifts of 16 sites. In our tests that line put InSb itself at +0.47 mm/s, and not at zero. How well it ranks similar crystals hasn't been tested.", "Spin–orbit coupling is left out, which can move the gradients at and beside Sb. In our tests it moved some heavy elements' by next to nothing, and Bi's in Bi₂Se₃ by over half."], "caution": "Some of these results are doubtful; see the notes after them.", "structure": {"cell": {"a": 4.756, "c": 15.949}, "sites": [["Ca", "4c", 0, 0.5, 0], ["Ca", "4e", 0, 0, 0.1583], ["Sb", "4e", 0, 0, 0.3591], ["N", "2a", 0, 0, 0]], "relaxed_in": "r²SCAN+rVV10", "starting_structure": "a calculated one from the Alexandria database"}, "values": {"sites": {"Sb": {"isomer_shift_mm_per_s": 1.21, "quadrupole_coupling_mm_per_s": 0.59, "Vzz_1e21_V_per_m2": -1.36, "asymmetry": 0, "Vzz_axis": "along c (towards a neighbouring Ca)"}}}, "ground_state": {"method": "r²SCAN+rVV10", "program": "dft", "energy_above_hull_meV_per_atom": 58, "magnetic_order": "none"}, "notes_on_the_results": {"notes": ["At Sb, a coarser mesh of k-points changes the quadrupole coupling by 0.08 mm/s.", "By Löwdin's projections, Sb's valence shell holds 1.58 s and 4.13 p electrons, of which the p orbital along the axis of Vzz holds 1.37 electrons, and the two across it 1.38 each on average. These counts move charge from anions to cations, so they compare only between sites with like neighbours, and to about 0.03 electron. In our tests an imbalance of under 0.2 electron followed the gradient poorly. In a few test crystals an s electron was worth about −19 mm/s of shift, and a p electron +1."]}, "run_times": {"this_property": ["r²SCAN+rVV10 single point with electric field gradients, 2 runs (7 atoms): 9 s (1,125 k-points) and 14 s (2,304 k-points) on 16 vCPUs (AMD EPYC).", "r²SCAN+rVV10 single point (7 atoms, 512 k-points): 23 s on 4 vCPUs (AMD EPYC).", "Together these used 7.7 vCPU-minutes."]}}